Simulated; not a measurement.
{"formula": "Sc2MnPd5", "space_group": "Pbam", "property": "relaxed structure and formation energy", "method": {"name": "r²SCAN", "program": "dft", "known_error": "On magnetic metals in our tests, it missed measured formation enthalpies by 0.08 eV per atom and volumes by 2% on average. Its competing phases and elements may have used any of our builds. Put on one zero, their energies agreed within 0.13 meV per atom in nine of ten, but about one magnetic run in fifty ended in another state."}, "notes": ["A learned potential took the relaxation's first steps, and DFT finished it. No distortion of lower symmetry was looked for, except any that an order of spins or orbitals brings, so the crystal may be unstable against one.", "The hull is built from a list of measured and predicted phases of these elements, in the same method. Most of those were relaxed by a learned potential and then loosely by DFT, which in a few left the potential's cell as it was.", "In our tests the cohesive energies of 22 transition metals missed by 0.4 eV per atom on average, and a compound carries its elements' errors in proportion.", "The states at the Fermi level are averaged over about 0.1 eV.", "A label such as Pd1 counts that element's sites, in the structure's order.", "The formation energy is relative to hcp Sc (ferromagnetic in r²SCAN, unlike the real metal; the moments lower that metal by about 40 meV per Sc atom), antiferromagnetic δ-Mn (lower in r²SCAN than its usual form) and fcc Pd (ferromagnetic in r²SCAN, unlike the real metal; the moments lower that metal by about 10 meV per Pd atom).", "Our list of phases has no other structure of this formula, so none was compared.", "r²SCAN can give a metal moments that are too large, or that the real one lacks, and can choose the wrong order."], "values": {"formation_energy_eV_per_atom": -0.837, "energy_above_hull_meV_per_atom": 0, "cohesive_energy_eV_per_atom": 4.81, "band_gap_eV": 0.0, "states_at_fermi_level_per_eV_per_atom": 0.37, "unenhanced_sommerfeld_coefficient_mJ_per_K2_per_mol_of_atoms": 0.88, "density_g_per_cm3": 8.85, "volume_Å3_per_atom": 15.87, "magnetic_order": "ferromagnetic", "kind_of_order_is_decided_in_this_method": true, "net_moment_μB_per_formula_unit": 4.62, "dimensions_of_bonding": 3, "is_polar": false, "nearest_neighbours_Å": {"Mn–Pd": 2.67, "Sc–Pd": 2.75}, "neighbours": {"Sc": "10 Pd at 2.75 to 2.86 Å and 2 Mn at 3.07 Å [cuboctahedron]", "Mn": "8 Pd (4 at 2.67, 2 at 2.74 and 2 at 2.79 Å) and 4 Sc at 3.07 Å [cuboctahedron]", "Pd1": "2 Mn at 2.79 Å, 4 Sc at 2.79 Å and 6 Pd (2 at 2.84 and 4 at 2.91 Å) [cuboctahedron]", "Pd2": "2 Mn at 2.67 Å, 4 Sc at 2.75 to 2.86 Å and 6 Pd (4 at 2.91 and 2 at 2.92 Å) [cuboctahedron]", "Pd3": "1 Mn at 2.74 Å, 4 Sc (2 at 2.75 and 2 at 2.79 Å) and 7 Pd at 2.79 to 2.92 Å [cuboctahedron]"}, "shortest_distances_of_other_pairs_Å": {"Sc–Sc": 3.72}, "lowest_mixture_of_other_formulas": [{"formula": "Sc3Pd5", "space_group": "Cmcm", "share_of_atoms": 0.4, "formation_energy_eV_per_atom": -0.917, "structure_is_from": "OQMD"}, {"formula": "Sc2Pd5", "space_group": "Pnma", "share_of_atoms": 0.35, "formation_energy_eV_per_atom": -0.899, "structure_is_by_analogy": true}, {"formula": "MnPd", "space_group": "P4/mmm", "share_of_atoms": 0.25, "formation_energy_eV_per_atom": -0.544, "structure_is_from": "the Materials Project"}], "energy_above_that_mixture_meV_per_atom": -20}, "structure": {"cell": {"a": 5.576, "b": 11.088, "c": 4.108}, "sites": [["Sc", "4g", 0.197, 0.3612, 0], ["Mn", "2b", 0, 0, 0.5], ["Pd", "2d", 0, 0.5, 0.5], ["Pd", "4g", 0.207, 0.1124, 0], ["Pd", "4h", 0.0515, 0.7544, 0.5]], "relaxed_in": "r²SCAN", "before_relaxation": {"source": "a guess, made by putting other elements into another crystal's structure, and relaxing or resizing it with learned potentials", "space_group": "Pbam", "cell": {"a": 5.597, "b": 11.15, "c": 4.101}, "sites": [["Sc", "4g", 0.1923, 0.3607, 0], ["Mn", "2b", 0, 0, 0.5], ["Pd", "2d", 0, 0.5, 0.5], ["Pd", "4g", 0.2008, 0.111, 0], ["Pd", "4h", 0.056, 0.7545, 0.5]]}}, "notes_on_the_results": {"notes": ["The relaxed crystal is itself among the listed phases, one built by analogy with a form of Mg₂MnPd₅."]}, "run_times": {"relaxation_and_ground_state": ["The learned potential PET-OMat, first guess at the structure, which DFT may not use (16 atoms): 10 s on 4 vCPUs (AMD EPYC).", "r²SCAN single point (16 atoms, 32 k-points, spin-polarised): 18 s on 4 vCPUs (Intel Xeon).", "r²SCAN single point, 16 runs (spin-polarised): from 12 s (16 atoms, 192 k-points, light settings) to 2.4 min (32 atoms, 96 k-points, light settings) on 16 vCPUs, summing to 12 min.", "r²SCAN relaxation, 2 runs (16 atoms, spin-polarised): 21 s (168 k-points, 5 steps) and 71 s (384 k-points, 4 steps) on 16 vCPUs.", "r²SCAN single point with band energies (16 atoms, 384 k-points, bands at 170 k-points, spin-polarised): 44 s on 16 vCPUs (AMD EPYC).", "Together these used 3.9 vCPU-hours."]}}